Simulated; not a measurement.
{"formula": "C10H18Cl4CuN4", "space_group": "P-1", "property": "band gap", "method": {"name": "HSE06, without phonons or spin–orbit coupling", "program": "dft", "known_error": "In our tests on 44 magnetic insulators of 3d metals, HSE06 missed the measured gap, mostly an edge of absorption, by 0.7 eV on average, and was usually too wide."}, "notes": ["The least direct gap is taken within one spin.", "Excitations within a partly filled d shell can absorb light far below this gap.", "Coordinates of k are in the reciprocal axes of the conventional cell.", "The remaining notes are on the crystal's structure and ground state.", "r²SCAN binds monovalent Cu in halides too weakly against divalent Cu and the metal, by 0.3 to 0.5 eV for each Cu atom in our tests against measurement. So it makes the real CuCl, CuBr and CuI unstable, and halides with less Cu too stable.", "r²SCAN+rVV10 can choose the wrong magnetic order, or give one to a crystal that really has none."], "caution": "The crystal's structure or ground state is in some doubt; see the notes after the results.", "structure": {"cell": {"a": 7.776, "b": 8.969, "c": 11.922, "alpha": 81.18, "beta": 85.05, "gamma": 72.75}, "sites": [["N", "2i", 0.0408, 0.3737, 0.4014], ["N", "2i", 0.1316, 0.7001, 0.4656], ["N", "2i", 0.2237, 0.9353, 0.0347], ["N", "2i", 0.2972, 0.1241, 0.9286], ["H", "2i", -0.0214, 0.2818, 0.051], ["H", "2i", 0.0404, 0.9632, 0.8075], ["H", "2i", 0.0713, 0.7909, 0.747], ["H", "2i", 0.1568, 0.3775, 0.3538], ["H", "2i", 0.1393, 0.0599, 0.2633], ["H", "2i", 0.1368, 0.9655, 0.5675], ["H", "2i", 0.1632, 0.4849, 0.7129], ["H", "2i", 0.1725, 0.1938, 0.6554], ["H", "2i", 0.1793, 0.7467, 0.3899], ["H", "2i", 0.1728, 0.2784, 0.1161], ["H", "2i", 0.1715, 0.8712, 0.0999], ["H", "2i", 0.2842, 0.005, 0.4524], ["H", "2i", 0.3136, 0.2347, 0.5389], ["H", "2i", 0.3105, 0.2344, 0.9011], ["H", "2i", 0.3641, 0.9427, 0.5915], ["H", "2i", 0.386, 0.5822, 0.541], ["H", "2i", 0.3656, 0.7457, 0.94], ["H", "2i", 0.4617, 0.991, 0.803], ["Cu", "2i", 0.411, 0.5613, 0.2064], ["C", "2i", 0.0409, 0.2863, 0.5029], ["C", "2i", 0.0274, 0.1218, 0.2084], ["C", "2i", 0.093, 0.203, 0.0984], ["C", "2i", 0.133, 0.5573, 0.6323], ["C", "2i", 0.2009, 0.1863, 0.5647], ["C", "2i", 0.2029, 0.0903, 0.0232], ["C", "2i", 0.2422, 0.6043, 0.548], ["C", "2i", 0.2492, 0.0146, 0.5423], ["C", "2i", 0.3322, 0.8696, 0.9469], ["C", "2i", 0.3786, 0.9895, 0.8797], ["Cl", "2i", 0.1102, 0.6566, 0.1899], ["Cl", "2i", 0.3333, 0.4756, 0.8991], ["Cl", "2i", 0.4223, 0.3111, 0.277], ["Cl", "2i", 0.4412, 0.7591, 0.2932]], "relaxed_in": "r²SCAN+rVV10", "starting_structure": "a measured one from the Crystallography Open Database"}, "values": {"band_gap_eV": 2.7, "gap_type": "between opposite spins", "valence_top_at": "zone-boundary point k = (0.5, 0.5, 0)", "conduction_bottom_at": "zone-boundary point k = (0, 0, 0.5)", "least_direct_gap_eV": 2.72, "least_direct_gap_at": "zone-boundary point k = (0, 0, 0.5)", "sizes_of_the_largest_moments_within_atomic_spheres_μB": {"Cu": 0.67}}, "ground_state": {"method": "r²SCAN+rVV10", "program": "dft", "energy_above_hull_meV_per_atom": 182, "band_gap_eV": 1.23, "magnetic_order": "ferromagnetic", "kind_of_order_is_decided_in_this_method": false}, "notes_on_the_results": {"notes": ["The valence top is in the majority spin, and the conduction bottom in the other.", "The remaining notes are on the crystal's structure and ground state.", "The magnetic order is undecided, since the lowest states are too close to rank with confidence."]}, "run_times": {"this_property": ["HSE06 single point with band energies (74 atoms, 12 k-points, bands at 6 k-points, spin-polarised): 68 s on 32 vCPUs (Intel Xeon)."]}}